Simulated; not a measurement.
{"formula": "BaCu(SO4)2", "space_group": "P-1", "property": "electric field gradients and quadrupole couplings", "method": {"name": "r²SCAN+U (U = 3 eV on Cu)", "program": "dft", "known_error": "In our tests on 74 crystals, none a known magnet or with a U, 83 quadrupole couplings lay typically 10% from the measured ones, but small ones can be far off, and in four salts with nearly degenerate d orbitals Fe's Mössbauer splittings were mostly 1.6 to 3 times too large."}, "notes": ["The gradients are for atoms at rest. Vzz is the tensor's principal value of largest size. A coupling is the size of eQVzz/h, for the isotope's tabulated quadrupole moment Q (Stone, IAEA, INDC(NDS)-0833, 2021). A site's number counts its element's sites in the structure's order.", "The gradients are those of the magnetic state, whose order, uneven filling of the orbitals or slight distortion can give a site a gradient or an asymmetry that the structure's symmetry forbids. Where it makes a site's atoms differ, the largest is given. An NQR line leaves out the hyperfine field of that order, which would split it.", "The remaining notes are on the crystal's structure and ground state.", "In our tests on ten oxides and oxychlorides of divalent Cu, the gap in r²SCAN with a U missed measured ones by 0.4 eV on average, and was from 1.0 too narrow to 0.4 too wide.", "r²SCAN+U can choose the wrong magnetic order, or give one to a crystal that really has none.", "With a U, an order of the d orbitals can distort a crystal far more than it really does."], "caution": "The crystal's structure or ground state is in some doubt; see the notes after the results.", "values": {"sites": {"Ba": {"Vzz_1e21_V_per_m2": 7.78, "asymmetry": 0.2, "isotope": "137Ba", "quadrupole_coupling_size_MHz": 44.4, "highest_NQR_line_MHz": 22.4}, "Cu": {"Vzz_1e21_V_per_m2": -23.9, "asymmetry": 0.11, "Vzz_axis": "at 86° to its shortest bond (to O)", "isotope": "63Cu", "quadrupole_coupling_size_MHz": 127, "highest_NQR_line_MHz": 63.8}, "S": {"Vzz_1e21_V_per_m2": -1.23, "asymmetry": 0.6, "isotope": "33S", "quadrupole_coupling_size_MHz": 2.07, "highest_NQR_line_MHz": 1.09}, "O1": {"Vzz_1e21_V_per_m2": 14.1, "asymmetry": 0.35, "isotope": "17O", "quadrupole_coupling_size_MHz": 8.75, "highest_NQR_line_MHz": 2.56}, "O2": {"Vzz_1e21_V_per_m2": 13.9, "asymmetry": 0.37, "isotope": "17O", "quadrupole_coupling_size_MHz": 8.63, "highest_NQR_line_MHz": 2.52}, "O3": {"Vzz_1e21_V_per_m2": 12.9, "asymmetry": 0.05, "isotope": "17O", "quadrupole_coupling_size_MHz": 7.99, "highest_NQR_line_MHz": 2.4}, "O4": {"Vzz_1e21_V_per_m2": 13.0, "asymmetry": 0.17, "isotope": "17O", "quadrupole_coupling_size_MHz": 8.06, "highest_NQR_line_MHz": 2.4}}}, "structure": {"cell": {"a": 4.776, "b": 4.896, "c": 7.843, "alpha": 88.21, "beta": 72.61, "gamma": 61.64}, "sites": [["Ba", "1a", 0, 0, 0], ["Cu", "1g", 0, 0.5, 0.5], ["S", "2i", 0.4972, 0.2596, 0.7282], ["O", "2i", 0.1756, 0.7417, 0.3343], ["O", "2i", 0.2431, 0.5175, 0.6621], ["O", "2i", 0.3731, 0.3271, 0.9286], ["O", "2i", 0.4622, 0.0458, 0.3212]], "relaxed_in": "r²SCAN+U (U = 3 eV on Cu)", "starting_structure": "a calculated one from the Alexandria database"}, "ground_state": {"method": "r²SCAN+U", "program": "dft", "energy_above_hull_meV_per_atom": 27, "magnetic_order": "antiferromagnetic", "kind_of_order_is_decided_in_this_method": false}, "notes_on_the_results": {"notes": ["By Löwdin's projections, Cu's d orbitals hold 9.19 electrons, and dxy + dx²−y² − (dxz + dyz)/2 − dz² is −0.75, with z along the axis of Vzz. These counts move charge from anions to cations, so they compare only between sites with like neighbours, and to about 0.03 electron. A positive imbalance makes Vzz more positive, but uneven p orbitals, which aren't counted, often outweigh it.", "The remaining notes are on the crystal's structure and ground state.", "The crystal's relaxation began in space group R-3 with 12 atoms in the primitive cell, and didn't keep that symmetry.", "The magnetic order is undecided, since the lowest states are too close to rank with confidence.", "The gap depends on the order: in r²SCAN+U and on the same k-points, another state, with a net moment of 1.0 μB per formula unit, has a gap that is 0.11 eV narrower.", "The electrons with a U may settle in several states, and this is the lowest that a search found in this cell."]}, "run_times": {"this_property": ["r²SCAN+U single point with electric field gradients (24 atoms, 128 k-points, spin-polarised): 32 s on 16 vCPUs (AMD EPYC).", "r²SCAN+U single point (24 atoms, 128 k-points, spin-polarised): 45 s on 16 vCPUs (AMD EPYC).", "Together these used 21 vCPU-minutes."]}}